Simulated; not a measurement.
{"formula": "AuScSnSeS2", "space_group": "Cmcm", "property": "surface energy and band edges", "of": {"face": "(0 0 1)", "termination": "half a plane of AuSnSe, with S at 2.32 Å beneath it as cut"}, "method": {"name": "r²SCAN on a slab", "program": "dft"}, "notes": ["The cut leaves half of one plane on each side, and a face that ends in a whole plane can have very different values.", "The slab is bare and stoichiometric. A learned potential (PET-OMat) chose its cut and starting positions, from which r²SCAN relaxed it, with its middle held.", "The values leave out spin–orbit coupling."], "caution": "Some of these results are doubtful; see the notes after them.", "values": {"surface_energy_J_per_m2": null, "ionisation_energy_eV": null, "electron_affinity_eV": null}, "structure": {"cell": {"a": 3.881, "b": 14.082, "c": 10.241}, "sites": [["Au", "4c", 0, 0.3474, 0.25], ["Sc", "4a", 0, 0, 0], ["Sn", "4c", 0, 0.6922, 0.25], ["Se", "4c", 0, 0.0521, 0.25], ["S", "8f", 0, 0.3757, 0.0234]], "relaxed_in": "r²SCAN", "starting_structure": "a calculated one from the Open Quantum Materials Database", "slab": {"atoms": 72, "thickness_A": 30.7, "surface_cell": {"a": 7.3, "b": 7.76, "gamma": 105.4}}}, "ground_state": {"method": "r²SCAN", "program": "dft", "energy_above_hull_meV_per_atom": 82, "magnetic_order": "none"}, "notes_on_the_results": {"notes": ["More than 3.5 Å below the face, neighbouring atoms move 0.7 Å against each other as the slab relaxes, so it may no longer be a piece of this crystal. So its figures are unreliable, and none is given as a value.", "The cut breaks 3.7 Au–S (2.35 Å), 3.7 Au–Sn (2.92 Å), 3.7 Sc–Se (2.66 Å), 3.7 Sn–S (2.96 Å) and 3.7 Sn–Se (2.77 Å) bonds per nm², for the two new faces together.", "The remaining notes are on the crystal's structure and ground state.", "In r²SCAN, a gap as narrow as this crystal's is often half the real one, or less."], "on_the_method": {"known_error": "None applies, since it gives no value."}}, "run_times": {"this_property": ["The learned potential PET-OMat, first guess at the structure, which DFT may not use (12 atoms): 11 s on 4 vCPUs (AMD EPYC).", "The learned potential PET-OMat, screening and relaxations of candidate slabs, 3 runs (at most 128 atoms): from 61 s (1 face) to 9.7 min (14 faces) on 16 vCPUs, summing to 13 min.", "r²SCAN relaxation in a fixed cell, 7 runs (cell with vacuum): from 18 s (24 atoms, 18 k-points, 6 steps) to 7.7 min (60 atoms, 30 k-points, 10 steps) on 16 vCPUs, summing to 18 min.", "r²SCAN single point, 3 runs: from 28 s (12 atoms, 120 k-points) to 55 s (24 atoms, 24 k-points, cell with vacuum) on 4 vCPUs (Intel Xeon), summing to 2.0 min.", "r²SCAN single point, 7 runs: from 13 s (24 atoms, 4×4×4 k-mesh) to 1.7 min (60 atoms, 56 k-points, cell with vacuum) on 16 vCPUs (Intel Xeon), summing to 6.9 min.", "r²SCAN single point with band energies, 2 runs (cell with vacuum): 44 s (36 atoms, 24 k-points, bands at 21 k-points) and 4.5 min (72 atoms, 16 k-points, bands at 20 k-points) on 16 vCPUs (Intel Xeon).", "r²SCAN single point with band energies, 2 runs (12 atoms, bands at 1 k-point): 12 s (81 k-points) and 15 s (80 k-points) on 4 vCPUs (Intel Xeon).", "HSE06 single point with band energies (12 atoms, 81 k-points, bands at 4 k-points): 61 s on 16 vCPUs (Intel Xeon).", "HSE06 single point (24 atoms, 10 k-points, cell with vacuum): 74 s on 16 vCPUs (Intel Xeon).", "Together these used 12 vCPU-hours.", "These runs were for 3 cuts of its faces together."]}}